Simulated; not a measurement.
{"formula": "Co2Al5", "space_group": "P6_3/mmc", "property": "core-level binding energy in X-ray photoemission", "of": {"line": "Co 2p3/2"}, "method": {"name": "HSE06 without the valence electrons' spin–orbit coupling, with a core electron lifted to the Fermi level on one atom in a supercell of 56 atoms, and the valence electrons relaxed (ΔSCF)", "program": "dft", "known_error": "In our tests without moments, this calculation in HSE06 put 15 measured lines of elements past Ti too low by 0.4 to 2.8 eV, so only differences between one element's crystals should be set against measurements."}, "notes": ["The sites of Co are numbered as the structure lists them, and a value without a site is the mean over its atoms.", "The energies are the calculation's own, with no measured line to set their scale. In the supercell, the DFT code's search for a lower state of the electrons was off. Satellites, vibrations and surfaces are left out."], "values": {"binding_energy_from_the_fermi_level_eV": 776.18, "binding_energy_from_the_fermi_level_by_site_eV": {"Co1": 776.23, "Co2": 776.16}, "counted_from": "the Fermi level"}, "structure": {"cell": {"a": 7.613, "c": 7.52}, "sites": [["Co", "2c", "1/3", "2/3", 0.25], ["Co", "6h", 0.8731, 0.7462, 0.25], ["Al", "2a", 0, 0, 0], ["Al", "6h", 0.5318, 0.0636, 0.25], ["Al", "12k", 0.1938, 0.3876, 0.061]], "relaxed_in": "r²SCAN", "starting_structure": "a measured one from the Crystallography Open Database"}, "ground_state": {"method": "r²SCAN", "program": "dft", "energy_above_hull_meV_per_atom": 0, "magnetic_order": "none"}, "notes_on_the_results": {"notes": ["The same calculation in plain r²SCAN gives a mean of 781.12 eV. Part of that difference is the core's own, and alike in all of the element's crystals."]}, "run_times": {"this_property": ["HSE06 single point (28 atoms, 4×4×4 k-mesh): 2.8 min on 16 vCPUs (AMD EPYC).", "HSE06 ΔSCF core-level binding energy from a ground state and a spin-polarised core-hole run, 2 runs (56 atoms, 32 k-points): 54 to 66 min each on 32 vCPUs.", "r²SCAN single point (28 atoms, 4×4×4 k-mesh): 13 s on 4 vCPUs (AMD EPYC).", "r²SCAN ΔSCF core-level binding energy from a ground state and a spin-polarised core-hole run, 2 runs (56 atoms, 32 k-points): 96 s to 3.3 min each on 16 vCPUs (AMD EPYC).", "Together these used 66 vCPU-hours."]}}